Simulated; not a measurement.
{"formula": "NdCrAsO", "space_group": "P4/nmm", "property": "magnetic ground state among collinear orders", "method": {"name": "r²SCAN", "program": "our DFT code", "known_error": "On metals of V to Ni other than oxides and halides in our tests, it told rightly whether a magnet has a net moment or is an antiferromagnet in 82 of 96, made strong magnets' net moments 14% too large on average, and gave moments to 13 of 22 that have no magnetic order. Its competing phases and elements may have used one too. Put on one zero, their energies agreed within 0.13 meV per atom in nine of ten, but about one magnetic run in fifty ended in another state."}, "notes": ["The moments are spins alone, and a site's is that within a sphere whose radius is about 0.4 of its atom's shortest bond.", "Nd is calculated as trivalent, with its 4f electrons held in the core, so their moment and levels are left out. Its PAW file is pslibrary's, regenerated with an added f projector that was set by agreement with VASP.", "r²SCAN can give a metal moments that are too large, or that the real one lacks, and can choose the wrong order.", "r²SCAN puts the magnetic metals Cr, Fe and Co too low in energy beside many of their compounds, so this crystal's energy above the hull may be too high."], "caution": "Some of these results are doubtful; see the notes after them.", "values": {"magnetic_order_without_4f_moments": "antiferromagnetic", "kind_of_order_is_decided_in_this_method": true, "net_moment_without_4f_moments_μB_per_formula_unit": 0.0, "site_moments_without_4f_moments_μB": {"Cr": [3.04, -3.04]}, "list_of_orders": [{"order": "the ground state's order (spins opposed in all of the Cr–Cr pairs at 2.84 Å and all at 8.99 Å)", "energy_meV_per_magnetic_atom": -259}, {"order": "spins opposed in all of the Cr–Cr pairs at 2.84 Å and none at 8.99 Å", "energy_meV_per_magnetic_atom": -259}, {"order": "spins opposed in half of the Cr–Cr pairs at 2.84 Å and none at 8.99 Å", "energy_meV_per_magnetic_atom": -137}, {"order": "spins opposed in half of the Cr–Cr pairs at 2.84 Å and all at 8.99 Å", "energy_meV_per_magnetic_atom": -101}, {"order": "parallel spins", "energy_meV_per_magnetic_atom": 0}]}, "structure": {"origin_choice": 2, "cell": {"a": 4.017, "c": 8.993}, "sites": [["Nd", "2c", 0.25, 0.25, 0.3676], ["Cr", "2a", 0.75, 0.25, 0], ["As", "2c", 0.25, 0.25, 0.8296], ["O", "2b", 0.75, 0.25, 0.5]], "relaxed_in": "r²SCAN", "starting_structure": "a measured one from the Crystallography Open Database"}, "ground_state": {"method": "r²SCAN", "program": "our DFT code", "energy_above_hull_meV_per_atom": 16}, "notes_on_the_results": {"notes": ["By their coarse meshes of k-points, the list's energies can be several meV off.", "Spins are opposed in all of the Cr–Cr pairs at 2.84 Å and in none at 4.02 Å.", "This is the lowest state found from 18 collinear starts. The list's distances and energies, per Cr, are from rougher runs with fewer k-points, on one structure close to the final one. With the two compared states relaxed and with the full k-points, this state lies 153 meV per Cr below parallel spins. The list leaves out further states, from +1.5 up."]}}